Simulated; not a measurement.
{"formula": "Sr2Pt2Ag", "space_group": "C2/c", "property": "electric field gradients and quadrupole couplings", "method": {"name": "r²SCAN", "program": "dft", "known_error": "These runs use's own PAW data, which differ from the ground state's."}, "notes": ["The gradients are for atoms at rest. Vzz is the tensor's principal value of largest size. A coupling is the size of eQVzz/h, for the isotope's tabulated quadrupole moment Q (Stone, IAEA, INDC(NDS)-0833, 2021).", "Spin–orbit coupling is left out, which can move the gradients at and beside Pt. In our tests it moved some heavy elements' by next to nothing, and Bi's in Bi₂Se₃ by over half.", "We haven't compared a gradient at Pt with measurement, so the known error doesn't cover it."], "caution": "Some of these results are doubtful; see the notes after them.", "structure": {"cell": {"a": 10.042, "b": 5.794, "c": 8.524, "beta": 104.37}, "sites": [["Sr", "8f", 0.1499, 0.1446, 0.1511], ["Pt", "8f", 0.1346, 0.3616, 0.5048], ["Ag", "4e", 0, 0.6472, 0.25]], "relaxed_in": "r²SCAN", "starting_structure": "a calculated one, made by putting other elements into a structure from the Materials Project or the Crystallography Open Database and relaxing it with the learned potential PET-OMat"}, "values": {"sites": {"Sr": {"Vzz_1e21_V_per_m2": 6.07, "asymmetry": 0.52, "isotope": "87Sr", "quadrupole_coupling_size_MHz": 44.8, "highest_NQR_line_MHz": 7.3}, "Pt": {"Vzz_1e21_V_per_m2": -29.7, "asymmetry": 1.0}, "Ag": {"Vzz_1e21_V_per_m2": -11.2, "asymmetry": 0.24}}}, "ground_state": {"method": "r²SCAN", "program": "dft", "energy_above_hull_meV_per_atom": 21, "magnetic_order": "none"}, "notes_on_the_results": {"notes": ["By Löwdin's projections in the DFT code, Pt's d orbitals hold 9.19 electrons, and dxy + dx²−y² − (dxz + dyz)/2 − dz² is +0.12, with z along the axis of Vzz. These counts move charge from anions to cations, so they compare only between sites with like neighbours, and to about 0.03 electron. A positive imbalance makes Vzz more positive, but uneven p orbitals, which aren't counted, often outweigh it.", "The gradient at Pt is what is left of large parts that cancel.", "At Sr and Ag, a coarser mesh of k-points may change the gradient by up to a quarter, or by 0.04 × 10²¹ V/m² where it is small.", "Where the asymmetry is near 1, Vzz's sign and axis say little.", "The remaining notes are on the crystal's structure and ground state.", "The crystal lies 21 meV per atom above another structure of this formula, one from Alexandria in space group Immm."]}, "run_times": {"this_property": ["r²SCAN single point with electric field gradients (10 atoms, 1,600 k-points): 1.7 min on 16 vCPUs (Intel Xeon).", "r²SCAN single point with electric field gradients on a coarser k-mesh as a check (10 atoms, 810 k-points): 3.0 min on 4 vCPUs (Intel Xeon).", "r²SCAN single point (10 atoms, 405 k-points): 20 s on 16 vCPUs (AMD EPYC).", "Together these used 44 vCPU-minutes."]}}